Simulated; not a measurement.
{"material": "amorphous Ta₆₃Hf₃₇ oxide", "nominal_atomic_percent": {"Hf": 11.16, "O": 69.83, "Ta": 19.0}, "how_its_cells_were_made": "The learned potential PET-MAD-S 1.6 cooled 6 melts of about 98 atoms (starting temperature 4500 K) at 98 to 99 K/ps, with its pressure corrected to DFT's, to 45% of their starting temperature, and then to 300 K in a few ps. VASP, in r²SCAN+rVV10 without spin, then relaxed each glass's atoms and volume at 0 K. Springs kept the hot anions from pairing. So fast a quench leaves more disorder than a real glass has, and the composition may really crystallise or unmix.", "cell": "Number 6 of 6. One cell's values scatter about the glass's.", "atoms_in_the_cell": {"Hf": 11, "O": 67, "Ta": 18}, "structure": {"method": "A learned potential's quench, last relaxed in r²SCAN+rVV10 by our DFT code.", "cubic_cell_side_angstrom": 10.816, "positions_angstrom": {"Hf": [[5.31, 0.93, 1.7], [6.14, 1.63, 8.88], [7.77, 2.99, 0.92], [7.37, 3.27, 3.97], [1.92, 9.49, 0.97], [7.46, 9.46, 7.93], [9.9, 10.71, 10.8], [1.32, 4.86, 8.65], [2.2, 8.66, 8.41], [5.26, 8.69, 10.12], [6.07, 5.97, 1.28]], "O": [[2.37, 0.5, 0.12], [6.86, 7.12, 5.51], [3.98, 7.85, 8.14], [7.06, 9.62, 3.63], [0.83, 7.83, 1.53], [10.47, 1.98, 6.81], [9.03, 8.14, 2.46], [4.13, 1.75, 9.29], [6.82, 9.71, 6.02], [1.01, 4.57, 6.51], [0.15, 0.95, 9.27], [9.36, 0.34, 3.57], [6.17, 1.93, 0.08], [5.27, 2.75, 4.4], [6.91, 1.82, 2.48], [6.98, 7.75, 0.39], [2.51, 10.76, 4.62], [9.2, 6.52, 9.79], [3.26, 5.12, 8.83], [4.1, 7.27, 4.13], [5.94, 10.39, 9.04], [5.09, 0.26, 3.69], [6.57, 5.39, 8.49], [0.63, 2.5, 1.37], [4.6, 5.56, 6.66], [3.56, 1.77, 2.36], [0.86, 2.22, 4.31], [1.05, 4.93, 10.61], [10.11, 3.83, 8.8], [9.26, 2.78, 2.6], [3.15, 2.32, 5.92], [9.45, 10.14, 5.96], [1.73, 4.7, 2.43], [10.19, 5.65, 2.51], [4.37, 5.43, 2.05], [0.44, 9.03, 4.23], [6.4, 7.95, 8.57], [9.03, 1.67, 10.58], [4.34, 9.18, 5.45], [4.9, 6.64, 10.43], [2.93, 9.18, 2.61], [6.24, 7.48, 2.79], [6.64, 4.56, 5.44], [1.78, 2.81, 8.2], [8.05, 0.74, 8.05], [7.69, 1.73, 5.31], [8.84, 9.4, 9.55], [1.69, 6.96, 3.89], [0.91, 6.91, 8.59], [8.28, 10.4, 1.12], [8.78, 5.28, 7.36], [2.59, 10.6, 8.08], [9.06, 7.96, 7.37], [7.05, 4.48, 2.38], [9.78, 7.06, 5.08], [5.5, 2.74, 7.32], [5.6, 9.86, 1.06], [3.18, 8.85, 10.32], [9.29, 4.25, 0.3], [0.25, 9.27, 7.77], [6.92, 4.66, 10.76], [3.36, 4.48, 4.72], [0.28, 10.77, 1.66], [0.49, 9.12, 10.2], [1.79, 8.31, 6.24], [8.96, 4.43, 4.66], [7.77, 3.01, 8.93]], "Ta": [[5.8, 8.31, 4.58], [10.08, 7.99, 9.05], [2.69, 8.76, 4.49], [1.24, 2.81, 6.2], [3.7, 1.35, 4.17], [7.44, 8.91, 1.8], [8.31, 5.78, 5.7], [10.6, 8.63, 6.0], [10.7, 7.37, 3.01], [9.52, 2.0, 8.53], [10.67, 1.53, 2.85], [3.05, 5.62, 3.35], [4.82, 6.16, 8.48], [8.05, 0.01, 4.89], [8.26, 4.89, 9.28], [0.16, 4.34, 1.28], [2.4, 1.2, 9.22], [4.87, 3.83, 5.97]]}}, "density": {"method": "The volume that VASP's r²SCAN+rVV10 gave after the learned potential's quench.", "known_error": "It was 4% from the measured density (root mean square) in 45 oxide glasses and dense films.", "g_per_cm3": 8.26}, "thermal_conductivity": {"method": "Calculated by the harmonic theory of Allen and Feldman, in r²SCAN+rVV10 without spin, by our plane-wave PAW DFT code. That relaxed the cell's atoms again at its volume, to 0.003 eV/Å, and found its force constants by perturbation theory, at 500 eV and Γ. They were interpolated to 4×4×4 wavevectors, with the long-ranged forces of the Born charges. A mode's diffusivity sums its couplings to the others by the heat flux, and we gave that sum's delta function a Gaussian's standard deviation of 1.2 meV, which is four spacings of the lower half of the modes. The modes have Bose–Einstein statistics, and the structure is frozen at every temperature. Anharmonicity, the long free paths of sound waves, any electrons' heat and a film's interfaces are left out.", "known_error": "It usually reads low, and it failed its check on films. For about 55 bulk oxide glasses at room temperature, it gave a median 0.8 of the measured value, and 0.65 to 1.1 for eight in ten. About a quarter of those were measured as diffusivities, which we multiplied by our own heat capacities. For 19 oxide and nitride films the median was 0.8 too, but that range was 0.5 to 1.6, and it predicted the changes between one laboratory's films no better than assuming none. In–Zn and In–Ga–Zn oxides read 0.45 to 0.75, and no oxide of Hf or Zr could be checked. Other temperatures are nearly unchecked, and the cold values can be much lower still, as Si₃N₄'s was at 100 K.", "at_300_k_w_per_m_k": 0.734, "along_x_y_and_z_at_300_k_w_per_m_k": [0.763, 0.684, 0.755], "by_temperature_w_per_m_k": {"100 K": 0.383, "150 K": 0.515, "200 K": 0.611, "250 K": 0.682, "300 K": 0.734, "400 K": 0.801, "500 K": 0.841, "600 K": 0.865}}, "dielectric_response": {"method": "Perturbation theory in r²SCAN+rVV10 by our DFT code, on a shifted 2×2×2 mesh, with the ions' part from the harmonic modes at Γ. One soft mode can dominate that part in a cell.", "known_error": "These weren't themselves checked against measurements. In 356 oxide cells both constants were a median 2% above those of a method in VASP, whose static constant erred by about 25% against measured oxides. That one was 1.6 to 1.8 times too high for five of nine films with much La or Zr, and only 0.4 to 0.6 of the four highest measured constants, those of Nb₂O₅, SrTa₂O₆, LaLuO₃ and a bismuth borate.", "electronic_dielectric_constant": 4.36, "static_dielectric_constant": 19.0, "mean_born_charges_e": {"Hf": 5.24, "O": -2.47, "Ta": 6.0}}, "run_times": ["r²SCAN+rVV10 relaxation, perturbation theory with a field and Allen–Feldman sums in our DFT code (96 atoms): 601 s on 16 vCPUs (AMD EPYC)."]}